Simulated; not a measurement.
{"formula": "Fe3Sn", "space_group": "P6_3/mmc", "property": "electric field gradients and quadrupole couplings", "method": {"name": "r²SCAN", "program": "dft", "known_error": "In our tests on 74 crystals, none a known magnet or with a U, 83 quadrupole couplings lay typically 10% from the measured ones, but small ones can be far off, and in four salts with nearly degenerate d orbitals Fe's Mössbauer splittings were mostly 1.6 to 3 times too large."}, "notes": ["The gradients are for atoms at rest. Vzz is the tensor's principal value of largest size.", "Spin–orbit coupling is left out, which can move the gradients at and beside Sn. In our tests it moved some heavy elements' by next to nothing, and Bi's in Bi₂Se₃ by over half.", "The gradients are those of the magnetic state, whose order, uneven filling of the orbitals or slight distortion can give a site a gradient or an asymmetry that the structure's symmetry forbids. Where it makes a site's atoms differ, the largest is given.", "The remaining notes are on the crystal's structure and ground state.", "r²SCAN puts the magnetic metals Cr, Fe and Co too low in energy beside many of their compounds, so one that has been made can seem unstable, most of all where that element is among its competing phases. r²SCAN puts grey tin, the reference for Sn, about 0.1 eV per atom too far below white tin, the metal (against the real difference in Mehl et al., arXiv:2010.07168). So a metal's formation energy can be about 0.1 eV too high for each Sn atom, as our fit to measured intermetallics also finds, with a wide scatter. That changes its energy above the hull only where elemental Sn is a competing phase.", "r²SCAN can give a metal moments that are too large, or that the real one lacks, and can choose the wrong order."], "caution": "Some of these results are doubtful; see the notes after them.", "structure": {"cell": {"a": 5.493, "c": 4.342}, "sites": [["Fe", "6h", 0.8495, 0.699, 0.25], ["Sn", "2c", "1/3", "2/3", 0.25]], "relaxed_in": "r²SCAN", "starting_structure": "a measured one from the Crystallography Open Database"}, "values": {"sites": {"Fe": {"Vzz_1e21_V_per_m2": -2.43, "asymmetry": 0.87, "Vzz_axis": "along c"}, "Sn": {"Vzz_1e21_V_per_m2": 0.03}}}, "ground_state": {"method": "r²SCAN", "program": "dft", "energy_above_hull_meV_per_atom": 64, "magnetic_order": "ferromagnetic"}, "notes_on_the_results": {"notes": ["By Löwdin's projections, Fe's d orbitals hold 6.78 electrons, and dxy + dx²−y² − (dxz + dyz)/2 − dz² is −0.04, with z along the axis of Vzz. These counts move charge from anions to cations, so they compare only between sites with like neighbours, and to about 0.03 electron. A positive imbalance makes Vzz more positive, but uneven p orbitals, which aren't counted, often outweigh it.", "At Sn, a coarser mesh of k-points may change the gradient by up to a quarter, or by 0.04 × 10²¹ V/m² where it is small.", "At Sn the asymmetry comes out as 0.00. Only Vzz is given as a value, and it shows only that the gradient is near zero, since in a metal so small a one may be mostly the k-mesh's noise.", "Where the asymmetry is near 1, Vzz's sign and axis say little."]}, "run_times": {"this_property": ["r²SCAN single point with electric field gradients, 2 runs (8 atoms, spin-polarised): 28 s (2,160 k-points) and 47 s (4,275 k-points) on 16 vCPUs (AMD EPYC).", "r²SCAN single point (8 atoms, 972 k-points, spin-polarised): 60 s on 4 vCPUs (AMD EPYC).", "Together these used 24 vCPU-minutes."]}}